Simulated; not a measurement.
{"formula": "AgPdAuF6", "space_group": "P4_2nm", "property": "surface energy and band edges", "of": {"face": "(1 0 1)", "terminations": ["AgF, with F at 0.26 Å beneath it as cut", "AuF, with F at 0.26 Å beneath it as cut"]}, "method": {"name": "r²SCAN on a slab, with HSE06 for the band edges that are marked so", "program": "dft", "known_error": "In our tests on ten faces, ionisation energies were on average 0.4 eV off in HSE06 and 0.8 in r²SCAN, and up to 1.1 and 1.7 too low (MgO), and seven faces' affinities 0.3 and 0.4 eV off on average, and up to 0.9 and 1.2; the surface energy is untested."}, "notes": ["The cut breaks 6.7 Ag–F (2.29 to 2.38 Å) and 6.7 Au–F (2.26 to 2.37 Å) bonds per nm², for the two new faces together.", "The slab's two sides differ, so its energy and stress are their means, and any pair of numbers is in the order of the terminations.", "The slab is bare and stoichiometric. A learned potential (PET-OMat) chose its cut and starting positions, from which r²SCAN relaxed it, with its middle held. A reconstruction may have been missed.", "The remaining notes are on the crystal's structure and ground state.", "r²SCAN puts Cu's and Ag's filled d levels too high, so such a compound's gap is typically 1 to 2 eV too narrow, and can close.", "With spin–orbit coupling a gap in r²SCAN is usually too narrow, so it needn't be nearer the real one than the gap without."], "caution": "Some of these results are doubtful; see the notes after them.", "values": {"mean_surface_energy_J_per_m2": 0.14, "ionisation_energy_eV": [7.54, 6.88], "electron_affinity_eV": [6.97, 6.3], "ionisation_energy_hse06_eV": [8.25, 7.39], "electron_affinity_hse06_eV": [7.02, 6.16], "mean_tensile_surface_stress_averaged_over_directions_N_per_m": 0.3, "outer_atoms_move_out_from_slab_middle_A": [{"Ag": -0.81, "F": -0.21}, {"F": 0.08, "Au": -0.1}]}, "structure": {"cell": {"a": 5.067, "c": 10.548}, "sites": [["Ag", "2a", 0, 0, 0], ["Pd", "2a", 0, 0, 0.3348], ["Au", "2a", 0, 0, 0.6713], ["F", "4c", 0.1831, 0.1831, 0.475], ["F", "4c", 0.1873, 0.1873, 0.1959], ["F", "4c", 0.2267, 0.2267, 0.8346]], "relaxed_in": "r²SCAN", "starting_structure": "a calculated one from the Alexandria database", "slab": {"atoms": 90, "thickness_A": 22.8, "surface_cell": {"a": 5.07, "b": 11.7, "gamma": 90.0}}}, "ground_state": {"method": "r²SCAN", "program": "dft", "energy_above_hull_meV_per_atom": 100, "magnetic_order": "none"}, "notes_on_the_results": {"notes": ["Relaxing moves F atoms by up to 1.4 Å, so the values are of a face that has rearranged, and may no longer end as it was cut.", "The face is weakly bound and r²SCAN lacks long-range dispersion forces, so its surface energy may be too low.", "The values leave out spin–orbit coupling, which takes the crystal's gap from 0.57 to 0.46 eV, and can move both band edges."]}, "run_times": {"this_property": ["The learned potential PET-OMat, first guess at the structure, which DFT may not use (18 atoms): 9 s on 4 vCPUs (AMD EPYC).", "The learned potential PET-OMat, screening and relaxations of candidate slabs, 4 runs (at most 128 atoms): from 95 s (1 face) to 7.7 min (13 faces) on 16 vCPUs (AMD EPYC), summing to 16 min.", "r²SCAN single point, 14 runs: from 26 s (54 atoms, 6 k-points, cell with vacuum) to 6.6 min (72 atoms, 66 k-points, cell with vacuum) on 16 vCPUs (Intel Xeon), summing to 31 min.", "r²SCAN single point, 3 runs (18 atoms): from 47 s to 79 s (both of those: 144 k-points) on 4 vCPUs (Intel Xeon), summing to 3.3 min.", "r²SCAN relaxation in a fixed cell, 9 runs (cell with vacuum): from 74 s (54 atoms, 12 k-points, 7 steps) to 4.7 min (54 atoms, 24 k-points, 6 steps) on 16 vCPUs (Intel Xeon), summing to 28 min.", "r²SCAN single point with band energies, 2 runs (90 atoms, cell with vacuum): 3.0 min (12 k-points, bands at 14 k-points) and 7.5 min (18 k-points, bands at 18 k-points) on 16 vCPUs (Intel Xeon).", "r²SCAN single point with band energies (18 atoms, 64 k-points, bands at 1 k-point): 27 s on 4 vCPUs (Intel Xeon).", "HSE06 single point, 4 runs: from 32 s (18 atoms, 64 k-points) to 5.7 min (54 atoms, 8 k-points, cell with vacuum) on 16 vCPUs, summing to 14 min.", "Together these used 27 vCPU-hours.", "These runs were for 5 cuts of its faces together."]}}